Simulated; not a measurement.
{"formula": "Sc5Mg4Co2", "space_group": "Pbam", "property": "altermagnetism and spin splitting", "method": {"name": "r²SCAN", "program": "dft", "known_error": "Its classing of a given order agreed with a second analysis for all 137 antiferromagnets in our tests, so it is as sure as the calculated order and structure."}, "notes": ["The remaining notes are on the crystal's structure and ground state.", "r²SCAN puts the magnetic metals Cr, Fe and Co too low in energy beside many of their compounds, so one that has been made can seem unstable, most of all where that element is among its competing phases.", "r²SCAN can give a metal moments that are too large, or that the real one lacks, and can choose the wrong order."], "structure": {"cell": {"a": 7.676, "b": 17.889, "c": 3.287}, "sites": [["Sc", "2a", 0, 0, 0], ["Sc", "4g", 0.1485, 0.4007, 0], ["Sc", "4g", 0.2034, 0.719, 0], ["Mg", "4h", 0.0292, 0.848, 0.5], ["Mg", "4h", 0.1794, 0.5615, 0.5], ["Co", "4h", 0.0744, 0.297, 0.5]], "relaxed_in": "r²SCAN", "starting_structure": "a calculated one from the Alexandria database"}, "values": {"is_altermagnet": false, "largest_spin_moment_within_a_sphere_μB": 1.13, "best_other_order_less_best_altermagnet_meV_per_magnetic_atom": -7.8}, "ground_state": {"method": "r²SCAN", "program": "dft", "energy_above_hull_meV_per_atom": 83, "magnetic_order": "antiferromagnetic"}, "notes_on_the_results": {"notes": ["In the calculated order, spins are parallel out to 6.57 Å, and opposed in all of the Co–Co pairs at 7.35 Å and in none at 7.68 Å. The real crystal's pattern can be another.", "It isn't an altermagnet, since an inversion takes one spin's atoms to the other's, which makes the two spins' bands the same at every k-point. Of the orders that were searched, the best altermagnet lies 7.8 meV per Co higher. That compares the best order of each sort on the structure and k-points of the search's rougher runs, and so leaves out what each gains by relaxing."]}}